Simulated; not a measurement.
{"series": "Core levels after adsorption of SiH2Cl2 on the close-packed faces of bare metals", "what_changes": "the metal", "about": "These values are gathered from the members' own records, and the series may have further members that aren't given here. A pair of members is compared in the methods that have both. The methods disagree on it if two put it in opposite orders, each by more than any stated margin, and it's otherwise too close to tell if one is within that margin. Signs are counted likewise. A percentage is null where the mean size is within the margin. Agreement between methods doesn't show that they're right.", "quantities": [{"quantity": "Si 2p3/2 binding energy from the Fermi level, in eV", "methods_and_checks": ["Plane-wave PAW DFT in VASP 6.6.1, as the difference of total energies with and without a core hole, corrected on a surface for the hole's periodic images. Each functional takes the same structure, which r²SCAN+rVV10 in our DFT code relaxed, mostly from a learned potential's proposal. Each element's binding energies are tied to one measured line, so the functionals' agreement on their size shows little, and it's their changes between members that test them. The runs have a frozen core, and on our test molecules r²SCAN's 2p shifts of Al, Si, P and S were on average 6 to 7% larger than all-electron PySCF's, by up to 0.6 eV, and some metals' were off by as large a share or more. A small shift whose initial- and final-state parts nearly cancel can be off by a larger one. A member with unlike atoms of an element gives the sort that its note names. Unless the quantity names an element, that atom can be of another element from one member to the next, as the one that binds comes first. Outside metals each face has its own zero, its vacuum level, so a change of binding energy between faces includes that of their potentials, and spectra wouldn't show it as it stands. Members can differ in their site and coverage, and their own records have the known errors."], "members": [{"member": "bare Al(111)", "note": "2p3/2 of Si in SiH2Cl2, bonded to 2 H and 2 Cl, and to Al of the surface; its own record has a doubt; its sort is unchecked against measurements", "r²SCAN": 100.32, "RPBE": 100.33, "PBEsol": 100.37}, {"member": "bare Cu(111)", "note": "2p3/2 of Si in SiH2Cl2, bonded to 2 H and 2 Cl, and to 2 Cu of the surface; its sort is unchecked against measurements", "r²SCAN": 101.41, "RPBE": 101.35, "PBEsol": 101.34}, {"member": "bare Mo(110)", "note": "2p3/2 of Si in SiH2Cl2, bonded to 2 H and 2 Cl, and to 3 Mo of the surface; its sort is unchecked against measurements", "r²SCAN": 101.03, "RPBE": 101.0, "PBEsol": 101.01}, {"member": "bare W(110)", "note": "2p3/2 of Si in SiH2Cl2, bonded to 2 H and 2 Cl, and to 4 W of the surface; its sort is unchecked against measurements", "r²SCAN": 101.1, "RPBE": 101.05, "PBEsol": 101.06}], "agreement": {"margin": 0.1, "all methods": {"on_each_member's_sign": {"agree": 4, "disagree": 0}, "on_each_pair's_order": {"agree": 5, "disagree": 0, "too_close_to_tell": 1}}, "RPBE against r²SCAN": {"on_each_member's_sign": {"agree": 4, "disagree": 0}, "on_each_pair's_order": {"agree": 5, "disagree": 0, "too_close_to_tell": 1}, "mean_difference": -0.0325, "mean_absolute_difference_as_percent_of_the_mean_size": 0.0, "mean_absolute_difference_in_changes_between_members_as_percent_of_their_mean_size": 6.9}, "PBEsol against r²SCAN": {"on_each_member's_sign": {"agree": 4, "disagree": 0}, "on_each_pair's_order": {"agree": 5, "disagree": 0, "too_close_to_tell": 1}, "mean_difference": -0.02, "mean_absolute_difference_as_percent_of_the_mean_size": 0.0, "mean_absolute_difference_in_changes_between_members_as_percent_of_their_mean_size": 11.4}}}, {"quantity": "shift from free SiH2Cl2's Si bonded to 2 H and 2 Cl, in eV", "methods_and_checks": ["Plane-wave PAW DFT in VASP 6.6.1, as the difference of total energies with and without a core hole, corrected on a surface for the hole's periodic images. Each functional takes the same structure, which r²SCAN+rVV10 in our DFT code relaxed, mostly from a learned potential's proposal. Each element's binding energies are tied to one measured line, so the functionals' agreement on their size shows little, and it's their changes between members that test them. The runs have a frozen core, and on our test molecules r²SCAN's 2p shifts of Al, Si, P and S were on average 6 to 7% larger than all-electron PySCF's, by up to 0.6 eV, and some metals' were off by as large a share or more. A small shift whose initial- and final-state parts nearly cancel can be off by a larger one. A member with unlike atoms of an element gives the sort that its note names. Unless the quantity names an element, that atom can be of another element from one member to the next, as the one that binds comes first. Outside metals each face has its own zero, its vacuum level, so a change of binding energy between faces includes that of their potentials, and spectra wouldn't show it as it stands. Members can differ in their site and coverage, and their own records have the known errors."], "members": [{"member": "bare Al(111)", "note": "2p3/2 of Si in SiH2Cl2, bonded to 2 H and 2 Cl, and to Al of the surface; counted from free SiH2Cl2's Si bonded to 2 H and 2 Cl; its own record has a doubt; its sort is unchecked against measurements", "r²SCAN": -4.46, "RPBE": -4.39, "PBEsol": -4.27}, {"member": "bare Cu(111)", "note": "2p3/2 of Si in SiH2Cl2, bonded to 2 H and 2 Cl, and to 2 Cu of the surface; counted from free SiH2Cl2's Si bonded to 2 H and 2 Cl; its sort is unchecked against measurements", "r²SCAN": -2.59, "RPBE": -2.73, "PBEsol": -2.47}, {"member": "bare Mo(110)", "note": "2p3/2 of Si in SiH2Cl2, bonded to 2 H and 2 Cl, and to 3 Mo of the surface; counted from free SiH2Cl2's Si bonded to 2 H and 2 Cl; its sort is unchecked against measurements", "r²SCAN": -3.18, "RPBE": -3.25, "PBEsol": -2.99}, {"member": "bare W(110)", "note": "2p3/2 of Si in SiH2Cl2, bonded to 2 H and 2 Cl, and to 4 W of the surface; counted from free SiH2Cl2's Si bonded to 2 H and 2 Cl; its sort is unchecked against measurements", "r²SCAN": -2.84, "RPBE": -2.95, "PBEsol": -2.76}], "agreement": {"margin": 0.1, "all methods": {"on_each_member's_sign": {"agree": 4, "disagree": 0}, "on_each_pair's_order": {"agree": 6, "disagree": 0}}, "RPBE against r²SCAN": {"on_each_member's_sign": {"agree": 4, "disagree": 0}, "on_each_pair's_order": {"agree": 6, "disagree": 0}, "mean_difference": -0.0625, "mean_absolute_difference_as_percent_of_the_mean_size": 3.0, "mean_absolute_difference_in_changes_between_members_as_percent_of_their_mean_size": 11.3}, "PBEsol against r²SCAN": {"on_each_member's_sign": {"agree": 4, "disagree": 0}, "on_each_pair's_order": {"agree": 6, "disagree": 0}, "mean_difference": 0.145, "mean_absolute_difference_as_percent_of_the_mean_size": 4.4, "mean_absolute_difference_in_changes_between_members_as_percent_of_their_mean_size": 6.7}}}, {"quantity": "Cl 2p3/2 binding energy from the Fermi level, in eV", "methods_and_checks": ["Plane-wave PAW DFT in VASP 6.6.1, as the difference of total energies with and without a core hole, corrected on a surface for the hole's periodic images. Each functional takes the same structure, which r²SCAN+rVV10 in our DFT code relaxed, mostly from a learned potential's proposal. Each element's binding energies are tied to one measured line, so the functionals' agreement on their size shows little, and it's their changes between members that test them. The runs have a frozen core, and on our test molecules r²SCAN's 2p shifts of Al, Si, P and S were on average 6 to 7% larger than all-electron PySCF's, by up to 0.6 eV, and some metals' were off by as large a share or more. A small shift whose initial- and final-state parts nearly cancel can be off by a larger one. A member with unlike atoms of an element gives the sort that its note names. Unless the quantity names an element, that atom can be of another element from one member to the next, as the one that binds comes first. Outside metals each face has its own zero, its vacuum level, so a change of binding energy between faces includes that of their potentials, and spectra wouldn't show it as it stands. Members can differ in their site and coverage, and their own records have the known errors."], "members": [{"member": "bare Al(111)", "note": "2p3/2 of Cl in SiH2Cl2, bonded to Si, and to Al of the surface; its own record has a doubt; its sort is unchecked against measurements", "r²SCAN": 198.85, "RPBE": 198.85, "PBEsol": 198.91}, {"member": "bare Cu(111)", "note": "2p3/2 of Cl in SiH2Cl2, bonded to Si; its sort is unchecked against measurements", "r²SCAN": 199.24, "RPBE": 199.23, "PBEsol": 199.18}, {"member": "bare Mo(110)", "note": "2p3/2 of Cl in SiH2Cl2, bonded to Si, and to Mo of the surface; its sort is unchecked against measurements", "r²SCAN": 198.88, "RPBE": 198.9, "PBEsol": 198.9}, {"member": "bare W(110)", "note": "2p3/2 of Cl in SiH2Cl2, bonded to Si, and to W of the surface; its sort is unchecked against measurements", "r²SCAN": 198.89, "RPBE": 198.94, "PBEsol": 198.95}], "agreement": {"margin": 0.1, "all methods": {"on_each_member's_sign": {"agree": 4, "disagree": 0}, "on_each_pair's_order": {"agree": 3, "disagree": 0, "too_close_to_tell": 3}}, "RPBE against r²SCAN": {"on_each_member's_sign": {"agree": 4, "disagree": 0}, "on_each_pair's_order": {"agree": 3, "disagree": 0, "too_close_to_tell": 3}, "mean_difference": 0.015, "mean_absolute_difference_as_percent_of_the_mean_size": 0.0, "mean_absolute_difference_in_changes_between_members_as_percent_of_their_mean_size": 16.9}, "PBEsol against r²SCAN": {"on_each_member's_sign": {"agree": 4, "disagree": 0}, "on_each_pair's_order": {"agree": 3, "disagree": 0, "too_close_to_tell": 3}, "mean_difference": 0.02, "mean_absolute_difference_as_percent_of_the_mean_size": 0.0, "mean_absolute_difference_in_changes_between_members_as_percent_of_their_mean_size": 33.9}}}, {"quantity": "shift from free SiH2Cl2's Cl bonded to Si, in eV", "methods_and_checks": ["Plane-wave PAW DFT in VASP 6.6.1, as the difference of total energies with and without a core hole, corrected on a surface for the hole's periodic images. Each functional takes the same structure, which r²SCAN+rVV10 in our DFT code relaxed, mostly from a learned potential's proposal. Each element's binding energies are tied to one measured line, so the functionals' agreement on their size shows little, and it's their changes between members that test them. The runs have a frozen core, and on our test molecules r²SCAN's 2p shifts of Al, Si, P and S were on average 6 to 7% larger than all-electron PySCF's, by up to 0.6 eV, and some metals' were off by as large a share or more. A small shift whose initial- and final-state parts nearly cancel can be off by a larger one. A member with unlike atoms of an element gives the sort that its note names. Unless the quantity names an element, that atom can be of another element from one member to the next, as the one that binds comes first. Outside metals each face has its own zero, its vacuum level, so a change of binding energy between faces includes that of their potentials, and spectra wouldn't show it as it stands. Members can differ in their site and coverage, and their own records have the known errors."], "members": [{"member": "bare Al(111)", "note": "2p3/2 of Cl in SiH2Cl2, bonded to Si, and to Al of the surface; counted from free SiH2Cl2's Cl bonded to Si; its own record has a doubt; its sort is unchecked against measurements", "r²SCAN": -3.54, "RPBE": -3.57, "PBEsol": -3.45}, {"member": "bare Cu(111)", "note": "2p3/2 of Cl in SiH2Cl2, bonded to Si; counted from free SiH2Cl2's Cl bonded to Si; its sort is unchecked against measurements", "r²SCAN": -2.36, "RPBE": -2.54, "PBEsol": -2.35}, {"member": "bare Mo(110)", "note": "2p3/2 of Cl in SiH2Cl2, bonded to Si, and to Mo of the surface; counted from free SiH2Cl2's Cl bonded to Si; its sort is unchecked against measurements", "r²SCAN": -2.95, "RPBE": -3.04, "PBEsol": -2.81}, {"member": "bare W(110)", "note": "2p3/2 of Cl in SiH2Cl2, bonded to Si, and to W of the surface; counted from free SiH2Cl2's Cl bonded to Si; its sort is unchecked against measurements", "r²SCAN": -2.65, "RPBE": -2.76, "PBEsol": -2.59}], "agreement": {"margin": 0.1, "all methods": {"on_each_member's_sign": {"agree": 4, "disagree": 0}, "on_each_pair's_order": {"agree": 6, "disagree": 0}}, "RPBE against r²SCAN": {"on_each_member's_sign": {"agree": 4, "disagree": 0}, "on_each_pair's_order": {"agree": 6, "disagree": 0}, "mean_difference": -0.102, "mean_absolute_difference_as_percent_of_the_mean_size": 3.6, "mean_absolute_difference_in_changes_between_members_as_percent_of_their_mean_size": 12.2}, "PBEsol against r²SCAN": {"on_each_member's_sign": {"agree": 4, "disagree": 0}, "on_each_pair's_order": {"agree": 6, "disagree": 0}, "mean_difference": 0.075, "mean_absolute_difference_as_percent_of_the_mean_size": 2.6, "mean_absolute_difference_in_changes_between_members_as_percent_of_their_mean_size": 10.9}}}, {"quantity": "shift from the substrate's own line, of a surface atom that the species has changed, in eV", "methods_and_checks": ["Plane-wave PAW DFT in VASP 6.6.1, as the difference of total energies with and without a core hole, corrected on a surface for the hole's periodic images. Each functional takes the same structure, which r²SCAN+rVV10 in our DFT code relaxed, mostly from a learned potential's proposal. Each element's binding energies are tied to one measured line, so the functionals' agreement on their size shows little, and it's their changes between members that test them. The runs have a frozen core, and on our test molecules r²SCAN's 2p shifts of Al, Si, P and S were on average 6 to 7% larger than all-electron PySCF's, by up to 0.6 eV, and some metals' were off by as large a share or more. A small shift whose initial- and final-state parts nearly cancel can be off by a larger one. A member with unlike atoms of an element gives the sort that its note names. Unless the quantity names an element, that atom can be of another element from one member to the next, as the one that binds comes first. Outside metals each face has its own zero, its vacuum level, so a change of binding energy between faces includes that of their potentials, and spectra wouldn't show it as it stands. Members can differ in their site and coverage, and their own records have the known errors."], "members": [{"member": "bare Al(111)", "note": "2p3/2 of surface Al bonded to 9 Al, and to Cl of the species; its own record has a doubt; its sort is unchecked against measurements", "r²SCAN": 0.41, "RPBE": 0.43, "PBEsol": 0.42}, {"member": "bare Cu(111)", "note": "2p3/2 of surface Cu bonded to H and 9 Cu, and to Si of the species; its sort is unchecked against measurements", "r²SCAN": 0.62, "RPBE": 0.61, "PBEsol": 0.63}, {"member": "bare Mo(110)", "note": "3d5/2 of surface Mo bonded to H and 10 Mo, and to Si of the species; its sort is unchecked against measurements", "r²SCAN": -0.25, "RPBE": -0.25, "PBEsol": -0.26}, {"member": "bare W(110)", "note": "4f7/2 of surface W bonded to H and 10 W, and to Si of the species; its sort is unchecked against measurements", "r²SCAN": -0.32, "RPBE": -0.3, "PBEsol": -0.31}], "agreement": {"margin": 0.1, "all methods": {"on_each_member's_sign": {"agree": 4, "disagree": 0}, "on_each_pair's_order": {"agree": 5, "disagree": 0, "too_close_to_tell": 1}}, "RPBE against r²SCAN": {"on_each_member's_sign": {"agree": 4, "disagree": 0}, "on_each_pair's_order": {"agree": 5, "disagree": 0, "too_close_to_tell": 1}, "mean_difference": 0.0075, "mean_absolute_difference_as_percent_of_the_mean_size": 3.1, "mean_absolute_difference_in_changes_between_members_as_percent_of_their_mean_size": 3.2}, "PBEsol against r²SCAN": {"on_each_member's_sign": {"agree": 4, "disagree": 0}, "on_each_pair's_order": {"agree": 5, "disagree": 0, "too_close_to_tell": 1}, "mean_difference": 0.005, "mean_absolute_difference_as_percent_of_the_mean_size": 2.5, "mean_absolute_difference_in_changes_between_members_as_percent_of_their_mean_size": 1.7}}}]}